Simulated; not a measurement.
{"formula": "NaSn(CO3)(PO4)", "space_group": "P2_1/m", "property": "band gap", "method": {"name": "HSE06, without phonons or spin–orbit coupling, but for the values that name the coupling", "program": "dft", "known_error": "In our tests on crystals other than halides to which it gave 4 to 6 eV, HSE06 missed 14 measured band gaps by 0.4 eV on average, nearly always too narrow, and 28 edges of absorption by as much, either way."}, "notes": ["The change that spin–orbit coupling makes to the gap is from HSE06 made self-consistent with it.", "Coordinates of k are in the reciprocal axes of the conventional cell."], "caution": "The crystal's structure or ground state is in some doubt; see the notes after the results.", "structure": {"cell": {"a": 5.009, "b": 6.489, "c": 9.135, "beta": 88.77}, "sites": [["Na", "2e", 0.0737, 0.25, 0.1126], ["Sn", "2e", 0.7608, 0.25, 0.6628], ["C", "2e", 0.6077, 0.25, 0.927], ["P", "2e", 0.2848, 0.25, 0.4266], ["O", "2e", 0.1277, 0.25, 0.5713], ["O", "2e", 0.4478, 0.25, 0.8153], ["O", "2e", 0.5825, 0.25, 0.4656], ["O", "2e", 0.5365, 0.25, 0.0569], ["O", "2e", 0.8658, 0.25, 0.885], ["O", "4f", 0.2177, 0.0648, 0.3295]], "relaxed_in": "r²SCAN", "starting_structure": "a calculated one from the Materials Project"}, "values": {"band_gap_eV": 5.39, "gap_type": "indirect", "valence_top_at": "zone-boundary point k = (0.5, 0, 0.5)", "conduction_bottom_at": "Γ", "least_direct_gap_eV": 5.45, "least_direct_gap_at": "Γ", "band_gap_with_spin_orbit_eV": 5.39, "least_direct_gap_with_spin_orbit_eV": 5.46}, "ground_state": {"method": "r²SCAN", "program": "dft", "energy_above_hull_meV_per_atom": 33, "band_gap_eV": 4.2, "band_gap_with_spin_orbit_eV": 4.2, "magnetic_order": "none"}, "notes_on_the_results": {"notes": ["The remaining notes are on the crystal's structure and ground state.", "The crystal's relaxation moved far from the starting structure."]}, "run_times": {"this_property": ["HSE06 single point with band energies, 2 runs (22 atoms): 6 s (18 k-points, bands at 1 k-point) and 10 s (16 k-points, bands at 5 k-points) on 16 vCPUs (AMD EPYC).", "HSE06+SOC single point with band energies (22 atoms, 18 k-points, bands at 1 k-point): 2.0 min on 32 vCPUs (Intel Xeon).", "Together these used 69 vCPU-minutes."]}}